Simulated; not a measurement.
{"formula": "BaF", "space_group": "I-43m", "property": "relaxed structure and formation energy", "method": {"name": "r²SCAN", "program": "dft", "known_error": "On oxides and halides in our tests, it missed measured formation enthalpies by 0.07 eV per atom and volumes by 1% on average. Its competing phases and elements may have used any of our builds. Put on one zero, their energies agreed within 0.13 meV per atom in nine of ten, but about one magnetic run in fifty ended in another state."}, "notes": ["A learned potential took the relaxation's first steps, and DFT finished it. No distortion of lower symmetry was looked for, except any that an order of spins or orbitals brings, so the crystal may be unstable against one.", "Our list of phases has no other structure of this formula, so none was compared.", "Without a U, r²SCAN can turn an insulating oxide or halide with moments into a metal.", "r²SCAN can give a metal moments that are too large, or that the real one lacks, and can choose the wrong order."], "caution": "Some of these results are doubtful; see the notes after them.", "structure": {"cell": {"a": 8.186}, "sites": [["Ba", "8c", 0.1836, 0.1836, 0.1836], ["F", "8c", 0.3679, 0.3679, 0.3679]], "relaxed_in": "r²SCAN", "before_relaxation": {"source": "a calculated one from the Alexandria database", "space_group": "I-43m", "cell": {"a": 8.275}, "sites": [["Ba", "8c", 0.184, 0.184, 0.184], ["F", "8c", 0.3669, 0.3669, 0.3669]]}}, "values": {"formation_energy_eV_per_atom": -3.086, "energy_above_hull_meV_per_atom": null, "cohesive_energy_eV_per_atom": 4.54, "band_gap_eV": 0.0, "states_at_fermi_level_per_eV_per_atom": 0.04, "unenhanced_sommerfeld_coefficient_mJ_per_K2_per_mol_of_atoms": 0.1, "density_g_per_cm3": 3.79, "volume_Å3_per_atom": 34.28, "magnetic_order": "antiferromagnetic", "kind_of_order_is_decided_in_this_method": true, "net_moment_μB_per_formula_unit": 0.0, "dimensions_of_bonding": 3, "is_polar": false, "nearest_neighbours_Å": {"Ba–F": 2.61}, "neighbours": {"Ba": "4 F (1 at 2.61 and 3 at 2.65 Å) [BaF₄, with angles of 70 and 138°]", "F": "4 Ba (1 at 2.61 and 3 at 2.65 Å)"}, "lowest_mixture_of_other_formulas": [{"formula": "BaF2", "space_group": "Fm-3m", "share_of_atoms": 0.75, "formation_energy_eV_per_atom": -4.183, "structure_is_from": "the Materials Project"}, {"formula": "Ba", "share_of_atoms": 0.25}], "energy_above_that_mixture_meV_per_atom": null}, "notes_on_the_results": {"notes": ["The hull is built from a list of measured and predicted phases of these elements, in the same method. Most of those were relaxed by a learned potential and then loosely by DFT, which in a few left the potential's cell as it was. Unlike the crystal, the competing phases and elements weren't searched for opposed orders of spins that no one atom holds, which could lower some of them.", "The states at the Fermi level are averaged over about 0.1 eV. Its bands overlap so little that this average may be what gives it most of them, so they and the Sommerfeld coefficient are only rough.", "Through its 4 F, Ba shares edges with 3 Ba, and corners with 6 Ba (Ba–F–Ba 112°).", "The formation energy is relative to bcc Ba and F₂ molecules. The magnetic state that is counted for Ba may not be the lowest in this method, and a lower one would raise the formation energy.", "Each spin is spread over several atoms or lies between them. The spin density's absolute value adds up to 0.38 μB per formula unit, and the moments within atomic spheres, without their signs, to 0.01. The state that counts as parallel spins has a net moment of 0.49 μB per formula unit.", "In its magnetic order, a distortion strains the crystal by up to 0.9% and shifts atoms by up to 0.06 Å, which is averaged out in the structure that is given.", "Any gap is under 0.05 eV, as the valence and conduction bands touch or nearly do."]}, "run_times": {"relaxation_and_ground_state": ["The learned potential PET-MAD, first guess at the structure, which DFT may not use (8 atoms): 14 s on 4 vCPUs (AMD EPYC).", "r²SCAN single point, 10 runs: from 8 s (8 atoms, 4×4×4 k-mesh, light settings) to 65 s (8 atoms, 4×4×4 k-mesh, spin-polarised, light settings) on 4 vCPUs (Intel Xeon), summing to 4.2 min.", "r²SCAN single point (16 atoms, 32 k-points, spin-polarised, light settings): 24 s on 16 vCPUs (Intel Xeon).", "r²SCAN relaxation (8 atoms, 6×6×6 k-mesh, spin-polarised, 4 steps): 11 s on 16 vCPUs (Intel Xeon).", "r²SCAN single point, 10 runs (spin-polarised): from 5 s (8 atoms, 4×4×4 k-mesh, light settings) to 8.7 min (16 atoms, 256 k-points) on 4 vCPUs (Intel Xeon), summing to 13 min.", "r²SCAN single point (16 atoms, 256 k-points, spin-polarised): 66 s on 16 vCPUs (Intel Xeon).", "r²SCAN single point, with its SCF unconverged (16 atoms, 256 k-points, spin-polarised): 52 min on 4 vCPUs (Intel Xeon).", "r²SCAN single point (16 atoms, 256 k-points, spin-polarised): 6.2 min on 16 vCPUs (Intel Xeon).", "r²SCAN relaxation (16 atoms, 96 k-points, spin-polarised, 4 steps): 51 s on 16 vCPUs (Intel Xeon).", "r²SCAN single point with band energies, 2 runs (16 atoms, 256 k-points, spin-polarised): 1.9 min (bands at 78 k-points) and 2.1 min (bands at 8 k-points) on 16 vCPUs (Intel Xeon).", "Together these used 8.0 vCPU-hours."]}}